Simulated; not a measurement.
{"formula": "Ag2CuZnF6", "space_group": "P2_1/c", "property": "orbital make-up of the electronic states", "method": {"name": "r²SCAN+U (U = 3 eV on Cu), with Löwdin's projections of the states", "program": "our DFT code", "known_error": "In our tests on eleven compounds of Cr to Ni, VASP's U, which acts on other orbitals than our DFT code's, gave the d states 1 to 9 points more of the valence edge, in one made the lowest empty state another band's, and moved the d states' centre up by up to 0.4 eV and the anion's p down by up to 0.6 in the five where those were compared, while another choice of orbitals often changes a share by 10 to 60% of itself."}, "notes": ["Our DFT code projects the states on free atoms' orbitals, made orthogonal by Löwdin's method, and our own script averages over energy, so counts and shares are approximate.", "A shell's centre is the mean energy of the middle 80% of its filled states, over all its element's atoms, and its marks are the means around their 10% and 90% points. Its count includes its share of the bonds, so a formally empty shell has one too.", "What a shell has below the lowest energy that is counted, as in the 2s bands of N, O and F, is left out, so its count can be short.", "In our tests against measurement (in arXiv:1505.05245 and arXiv:2007.11150), r²SCAN put the d states of Zn and Cd 1.6 to 3.2 eV too high.", "Energies are from the valence-band top, and states are counted down to −12 eV, or −17 for Zn 3d. A shell may have gaps between its marks, so its centre is a mean and needn't be a level. Weight in a distant band can pull a mark far out, and the centre too.", "The U lowers the filled states of the shell that it acts on and raises the empty ones, so these figures depend on its size.", "The shares of the highest filled and the lowest empty state are means over any states that are degenerate with them. Those within 0.3 eV can differ, since a flatter band nearby can outweigh that state.", "The rest of the states lies in shells that aren't named, such as most elements' outer s, or in no orbital, as between the atoms. Most metals' empty p shells aren't projected on, so their neighbours' counts and shares take in part of that weight.", "The remaining notes are on the crystal's structure and ground state.", "In our tests on five chlorides and bromides, the gap in r²SCAN with a U was up to 1.5 eV too narrow. We have tested no fluoride, whose gap may be several eV too narrow.", "r²SCAN+U can choose the wrong magnetic order, or give one to a crystal that really has none.", "Where Cu is beyond divalent, the gap and the moments can be false: r²SCAN with a U gave both to LaCuO₃, whose films are paramagnetic metals (Wang et al., arXiv:2504.07369, 2025)."], "caution": "The crystal's structure or ground state is in some doubt; see the notes after the results.", "structure": {"cell": {"a": 5.453, "b": 5.47, "c": 9.904, "beta": 122.85}, "sites": [["Ag", "4e", 0.2413, 0.0334, 0.7495], ["Cu", "2a", 0, 0, 0], ["Zn", "2d", 0.5, 0, 0.5], ["F", "4e", 0.158, 0.2094, 0.4653], ["F", "4e", 0.2541, 0.6948, 0.4637], ["F", "4e", 0.3354, 0.0154, 0.2665]], "relaxed_in": "r²SCAN+U (U = 3 eV on Cu)", "starting_structure": "a calculated one from the Alexandria database"}, "values": {"filled_shells": {"Ag 4d": {"electrons_per_atom": 10.0, "centre_eV": -0.53, "lower_mark_eV": -2.1, "upper_mark_eV": -0.1}, "Cu 3d": {"electrons_per_atom": 9.1, "centre_eV": -3.57, "lower_mark_eV": -6.0, "upper_mark_eV": -1.7}, "Zn 3d": {"electrons_per_atom": 9.9, "centre_eV": -4.03, "lower_mark_eV": -5.7, "upper_mark_eV": -2.1}, "F 2p": {"electrons_per_atom": 5.7, "centre_eV": -3.82, "lower_mark_eV": -5.8, "upper_mark_eV": -1.6}}, "shares_within_0.3_eV_of_the_valence_band_top_percent": {"Ag 4d": 82, "F 2p": 17, "the rest": 1}, "shares_within_0.3_eV_of_the_conduction_band_bottom_percent": {"Cu 3d": 76, "F 2p": 17, "Zn 3d": 1, "the rest": 6}, "shares_of_the_highest_filled_state_percent": {"Ag 4d": 79, "F 2p": 21}, "shares_of_the_lowest_empty_state_percent": {"Cu 3d": 80, "F 2p": 16, "the rest": 3}}, "ground_state": {"method": "r²SCAN+U", "program": "our DFT code", "energy_above_hull_meV_per_atom": 5, "magnetic_order": "antiferromagnetic"}, "notes_on_the_results": {"notes": ["The remaining notes are on the crystal's structure and ground state.", "The electrons with a U may settle in several states, and this is the lowest that a search found in this cell."]}, "run_times": {"this_property": ["Our DFT code, r²SCAN+U single point with density of states (40 atoms, 48 k-points, 7×7×7 k-mesh for the density of states, spin-polarised): 4.0 min on 16 vCPUs (AMD EPYC)."]}}